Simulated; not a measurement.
{"formula": "Zr2TiInO", "space_group": "P4/mmm", "property": "Bader charges", "method": {"name": "r²SCAN, with Bader's analysis of the density", "program": "our DFT code", "known_error": "In our tests on over 100 crystals, our DFT code's and VASP's mean charges of an element differed by 0.01 e in the median, and by about 0.3 e at most, in perchlorates, where our DFT code's match a calculation with all the electrons."}, "notes": ["A Bader charge is not an oxidation state: in a salt it's usually smaller, and in an alloy it also counts how the atoms share the space.", "Our own script averages the atoms' charges, and gives any maximum of the density on a bond between two like atoms of a non-metal or metalloid to those atoms.", "Electrons between the atoms, as in an electride, count as an atom's unless the density has a maximum there."], "caution": "The crystal's structure or ground state is in some doubt; see the notes after the results.", "values": {"mean_charges_e": {"Zr": 1.03, "Ti": 0.85, "In": -1.36, "O": -1.55}, "mean_basin_volumes_Å3": {"Zr": 17.0, "Ti": 13.8, "In": 27.2, "O": 10.2}}, "structure": {"cell": {"a": 4.618, "c": 4.001}, "sites": [["Zr", "2e", 0, 0.5, 0.5], ["Ti", "1a", 0, 0, 0], ["In", "1c", 0.5, 0.5, 0], ["O", "1b", 0, 0, 0.5]], "relaxed_in": "r²SCAN", "starting_structure": "a calculated one from the Alexandria database"}, "ground_state": {"method": "r²SCAN", "program": "our DFT code", "energy_above_hull_meV_per_atom": 88, "magnetic_order": "ferromagnetic"}, "notes_on_the_results": {"notes": ["The remaining notes are on the crystal's structure and ground state.", "DFT often gives a metal weak moments that the real one lacks, so this one's may not be real."]}, "run_times": {"this_property": ["Our DFT code, r²SCAN single point with Bader charges (5 atoms, 1,008 k-points, spin-polarised): 41 s on 4 vCPUs (Intel Xeon)."]}}